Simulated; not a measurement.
{"material": "amorphous Hf₄₃Al₃₂Ti₂₅ oxide", "family": "amorphous high-κ oxides", "design": {"base": "Hf", "second": "Al", "second_percent": 32, "third": "Ti", "third_percent": 25, "fourth": null, "fourth_percent": 0, "nitrogen": 0}, "nominal_atomic_percent": {"Al": 11.27, "Hf": 15.14, "O": 64.79, "Ti": 8.8}, "method": "One cell of this glass, which learned potentials quenched from the melt and DFT then relaxed. One cell's values scatter about the glass's. Springs kept the hot anions from pairing. So fast a quench leaves more disorder than a real glass has, and the composition may really crystallise or unmix. VASP then calculated the cells in r²SCAN+rVV10 at one k-point, without spin. A cell counts as relaxed if no force is over 0.15 eV/Å. A learned potential proposes how the ions follow a strain or a field, and directions in which it slides are pinned. That can leave one cell's modulus a fifth too high. The moduli are Voigt's averages, an upper bound. Neighbours are counted within 1.32 times the cation's usual distance to its three nearest anions, and their means are over the cations. The mean bond length averages each kind of bond's median. The formation energy is from the elements' crystals and molecules, whose runs had their own cutoff and k-meshes, with no correction. The electrons' responses are plain r²SCAN's. The spectrum is of independent electrons on a finer mesh, with the empty bands raised by HSE06's shift. Tauc's line is fitted where α is 30,000 to 200,000 per cm, and no gap is given where it ends well below the cells' lowest transitions. The index is at 633 nm, from ε∞ in a finite field, with that spectrum's dispersion.", "check_against_measurements": {"summary": "Against measurements on dense films and bulk glasses of oxides and oxynitrides, this method's mean error, and its root-mean-square error in a change, were: density 1% low and 5% (45 cases); Young's modulus 18% low and 21% (29 cases); index 1% high and 3% (34 cases); dielectric constant κ 3% low and 37% (76 cases); Tauc gap 13% low and 23% (31 cases, and 1 with no value). Over amorphous materials of all sorts, they were 1% high and 2% for 50 bond lengths, and 1% high and 13% for 53 coordination numbers. No formation energy or thermal conductivity was compared.", "properties": {"density": {"bar": "met", "least_change_taken_as_resolved": "12%"}, "Young's modulus": {"bar": "missed, with an error in a change of 21% (23% among films), against a bar of 11% and 64% for predicting no change", "least_change_taken_as_resolved": "26%"}, "refractive index": {"bar": "missed, with an error in a change of 4.1% among films, against a bar of 3.5% and 19% for predicting no change", "least_change_taken_as_resolved": "7%"}, "dielectric constant κ": {"bar": "missed, with an error in a change of 37% (45% among films), against a bar of 15% and 90% for predicting no change", "least_change_taken_as_resolved": "57%"}, "Tauc gap": {"bar": "missed, with an error in a change of 23%, against a bar of 9% and 39% for predicting no change", "least_change_taken_as_resolved": "26%"}, "mean bond length": {"bar": "missed, with an error in a change of 2.7% among films, against a bar of 2% and 22% for predicting no change", "least_change_taken_as_resolved": "4%"}, "mean coordination number": {"bar": "missed, with an error in a change of 13% (15% among films), against a bar of 10% and 69% for predicting no change", "least_change_taken_as_resolved": "17%"}}}, "atoms_in_the_cell": {"Al": 12, "Hf": 15, "O": 66, "Ti": 9}, "density_g_per_cm3": 6.437, "youngs_modulus_gpa": 161.344, "mean_coordination": 5.722, "mean_bond_length_angstrom": 1.995, "formation_energy_ev_per_atom": -3.496, "bulk_modulus_gpa": 145.042, "shear_modulus_gpa": 61.366, "failures": [], "structure_from_the_learned_potential": {"cubic_cell_side_angstrom": 10.506, "positions_angstrom": {"Al": [[7.592, 7.873, 1.52], [4.989, 9.779, 2.579], [2.362, 8.544, 1.032], [10.097, 9.096, 2.038], [7.868, 9.611, 6.505], [2.37, 10.276, 3.314], [5.241, 7.504, 8.745], [3.914, 9.774, 8.779], [7.499, 4.734, 0.746], [9.798, 6.375, 3.423], [6.439, 0.486, 4.736], [9.847, 0.267, 4.735]], "Hf": [[2.535, 1.845, 0.636], [4.68, 3.503, 5.544], [0.582, 8.077, 6.402], [1.957, 3.13, 3.772], [0.353, 4.52, 1.024], [7.339, 2.194, 7.109], [3.569, 5.258, 0.704], [8.248, 6.566, 8.624], [5.719, 2.959, 2.674], [7.565, 9.664, 9.523], [5.433, 4.624, 8.588], [4.313, 8.717, 5.746], [2.09, 0.77, 6.489], [2.205, 6.954, 3.709], [5.788, 6.351, 3.312]], "O": [[4.128, 3.672, 9.993], [5.768, 1.822, 5.675], [4.271, 7.263, 4.255], [3.456, 9.829, 1.692], [6.274, 9.421, 5.562], [7.318, 0.32, 7.802], [8.089, 0.681, 5.393], [1.383, 8.839, 2.781], [6.707, 0.683, 0.222], [3.855, 4.572, 7.113], [9.786, 5.45, 9.69], [1.764, 5.654, 10.247], [9.544, 9.299, 5.789], [7.066, 6.152, 1.739], [4.027, 2.764, 3.767], [3.809, 10.478, 7.054], [0.18, 3.265, 2.782], [0.93, 4.193, 7.803], [6.031, 2.602, 8.626], [0.521, 8.609, 0.56], [1.994, 1.346, 2.553], [7.228, 4.989, 9.557], [6.196, 0.581, 2.973], [7.854, 2.381, 3.084], [1.325, 9.627, 7.534], [6.975, 6.72, 4.886], [10.469, 7.619, 8.431], [6.053, 4.384, 4.263], [0.88, 2.914, 10.313], [2.363, 3.812, 1.706], [0.733, 5.931, 2.485], [7.933, 8.445, 7.831], [1.72, 6.419, 7.1], [4.009, 10.079, 4.127], [0.666, 1.653, 7.581], [4.864, 4.865, 2.166], [8.784, 5.096, 4.074], [6.293, 6.449, 7.826], [3.902, 0.916, 9.663], [2.674, 2.633, 5.819], [9.173, 1.662, 0.542], [4.088, 8.096, 7.602], [0.617, 4.185, 5.332], [1.31, 0.059, 4.809], [8.995, 4.442, 1.502], [6.051, 8.364, 2.379], [9.05, 2.636, 8.206], [0.319, 6.996, 4.697], [3.064, 7.04, 1.748], [10.356, 1.984, 4.986], [8.385, 9.587, 1.098], [2.338, 8.255, 5.364], [6.569, 3.225, 0.879], [4.456, 1.948, 1.405], [9.083, 7.713, 2.556], [1.258, 0.548, 10.094], [4.63, 6.223, 9.774], [5.518, 9.131, 9.381], [9.556, 0.054, 2.984], [8.527, 3.346, 5.783], [6.384, 4.138, 6.751], [2.78, 5.039, 4.533], [7.673, 7.712, 10.241], [2.65, 8.866, 9.758], [8.911, 5.809, 6.861], [9.595, 10.31, 9.191]], "Ti": [[2.088, 4.803, 6.396], [5.393, 1.923, 10.26], [9.231, 3.284, 3.875], [10.269, 3.081, 6.694], [10.252, 1.632, 9.463], [7.638, 5.265, 5.695], [0.738, 9.342, 9.338], [0.769, 5.855, 8.772], [8.121, 0.89, 1.696]]}}, "structure_relaxed_by_dft": {"cubic_cell_side_angstrom": 10.5, "positions_angstrom": {"Al": [[7.579, 7.87, 1.515], [4.973, 9.779, 2.568], [2.353, 8.536, 1.033], [10.078, 9.086, 2.032], [7.86, 9.607, 6.501], [2.352, 10.274, 3.313], [5.254, 7.5, 8.744], [3.91, 9.759, 8.77], [7.501, 4.728, 0.739], [9.798, 6.359, 3.41], [6.434, 0.485, 4.728], [9.842, 0.26, 4.731]], "Hf": [[2.543, 1.833, 0.643], [4.675, 3.518, 5.541], [0.577, 8.069, 6.397], [1.962, 3.143, 3.758], [0.356, 4.515, 1.016], [7.328, 2.19, 7.091], [3.574, 5.255, 0.706], [8.258, 6.566, 8.623], [5.707, 2.954, 2.674], [7.567, 9.665, 9.514], [5.438, 4.621, 8.588], [4.309, 8.706, 5.742], [2.084, 0.768, 6.483], [2.206, 6.95, 3.716], [5.78, 6.343, 3.302]], "O": [[4.142, 3.666, 9.995], [5.761, 1.826, 5.655], [4.27, 7.262, 4.247], [3.432, 9.84, 1.685], [6.268, 9.418, 5.555], [7.309, 0.317, 7.798], [8.079, 0.686, 5.391], [1.379, 8.828, 2.777], [6.715, 0.688, 0.224], [3.855, 4.566, 7.129], [9.793, 5.445, 9.692], [1.767, 5.643, 10.25], [9.536, 9.299, 5.791], [7.044, 6.149, 1.72], [4.019, 2.767, 3.77], [3.799, 10.473, 7.052], [0.176, 3.248, 2.777], [0.903, 4.202, 7.797], [6.035, 2.6, 8.621], [0.519, 8.596, 0.56], [1.99, 1.352, 2.56], [7.247, 4.976, 9.542], [6.188, 0.578, 2.97], [7.848, 2.382, 3.078], [1.314, 9.625, 7.53], [6.967, 6.727, 4.884], [10.455, 7.614, 8.429], [6.062, 4.387, 4.259], [0.887, 2.912, 10.307], [2.366, 3.807, 1.702], [0.755, 5.904, 2.5], [7.937, 8.442, 7.827], [1.718, 6.412, 7.1], [3.991, 10.062, 4.119], [0.679, 1.661, 7.589], [4.846, 4.859, 2.184], [8.786, 5.096, 4.077], [6.303, 6.445, 7.821], [3.9, 0.906, 9.659], [2.669, 2.638, 5.82], [9.172, 1.678, 0.547], [4.094, 8.094, 7.605], [0.622, 4.174, 5.316], [1.297, 0.043, 4.808], [8.994, 4.481, 1.518], [6.037, 8.364, 2.368], [9.042, 2.606, 8.189], [0.309, 6.999, 4.69], [3.069, 7.038, 1.748], [10.342, 1.973, 5.001], [8.381, 9.58, 1.093], [2.336, 8.247, 5.372], [6.564, 3.231, 0.881], [4.459, 1.938, 1.403], [9.075, 7.693, 2.544], [1.257, 0.55, 10.085], [4.643, 6.221, 9.777], [5.519, 9.129, 9.383], [9.552, 0.051, 2.979], [8.522, 3.354, 5.781], [6.377, 4.134, 6.748], [2.792, 5.044, 4.556], [7.674, 7.706, 10.229], [2.641, 8.857, 9.753], [8.916, 5.816, 6.843], [9.591, 10.314, 9.194]], "Ti": [[2.089, 4.789, 6.403], [5.392, 1.917, 10.244], [9.225, 3.287, 3.87], [10.264, 3.07, 6.68], [10.246, 1.642, 9.459], [7.632, 5.272, 5.69], [0.74, 9.344, 9.335], [0.777, 5.864, 8.772], [8.119, 0.899, 1.697]]}}, "run_times": ["melt and quench on the learned potential PET-MAD-S 1.6 (with VASP's single points, to correct its pressure), 6 runs (97 to 102 atoms): 10,773 to 11,906 s each on 4 vCPUs (AMD EPYC).", "r²SCAN+rVV10 relaxation in VASP, 6 runs (97 to 102 atoms): 352 to 3,327 s each on 16 vCPUs (AMD EPYC, Intel Xeon).", "r²SCAN response to a field in VASP, 4 runs (97 to 102 atoms): 1,073 to 1,640 s each on 16 vCPUs (AMD EPYC).", "r²SCAN+rVV10 force constants in VASP, 4 runs (97 to 102 atoms): 904 to 1,972 s each on 16 vCPUs (AMD EPYC).", "r²SCAN+rVV10 elastic constants in VASP, 5 runs (97 to 102 atoms): 872 to 1,886 s each on 16 vCPUs (AMD EPYC, Intel Xeon).", "HSE06 levels in VASP, 4 runs (97 to 102 atoms): 169 to 393 s each on 16 vCPUs (AMD EPYC, Intel Xeon).", "r²SCAN optical spectrum in VASP, 4 runs (97 to 102 atoms): 404 to 990 s each on 16 vCPUs (AMD EPYC, Intel Xeon).", "r²SCAN+rVV10 elastic constants in VASP, with no result: 3,796 s on 16 vCPUs (AMD EPYC)."]}